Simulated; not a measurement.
{"formula": "MgPt7Sb2", "space_group": "I4/mmm", "property": "orbital make-up of the electronic states", "method": {"name": "r²SCAN, with Löwdin's projections of the states", "program": "our DFT code", "known_error": "In our tests on 61 crystals, our DFT code and VASP agreed within 0.05 eV on a centre and 1 point on a share nine times in ten, but another choice of orbitals often changes a share by 10 to 60% of itself, and typically moves a centre by 0.1 eV, or by 0.3 for an early metal's d and 0.7 for a metal's p."}, "notes": ["Our DFT code projects the states on free atoms' orbitals, made orthogonal by Löwdin's method, and our own script averages over energy, so counts and shares are approximate.", "A shell's centre is the mean energy of the middle 80% of its filled states, over all its element's atoms, and its marks are the means around their 10% and 90% points. Its count includes its share of the bonds, so a formally empty shell has one too.", "Energies are from the Fermi level, and states are counted down to −12 eV, or −17 for Sb 5s and Sb 5p. A shell may have gaps between its marks, so its centre is a mean and needn't be a level. Weight in a distant band can pull a mark far out, and the centre too.", "Densities of states are of both spins, and are converged to about 5%, except beside narrow peaks and in dips. Those at the Fermi level are averaged over about 0.1 eV, so beside a steep edge they take in its tail.", "The rest of the states lies in shells that aren't named, such as most elements' outer s, or in no orbital, as between the atoms. Most metals' empty p shells aren't projected on, so their neighbours' counts and shares take in part of that weight.", "These states are calculated without spin–orbit coupling, which would split Pt 5d and Sb 5p."], "values": {"filled_shells": {"Pt 5d": {"electrons_per_atom": 9.1, "centre_eV": -3.27, "lower_mark_eV": -5.6, "upper_mark_eV": -1.2}, "Sb 5s": {"electrons_per_atom": 1.6, "centre_eV": -10.44, "lower_mark_eV": -11.8, "upper_mark_eV": -3.0}, "Sb 5p": {"electrons_per_atom": 3.2, "centre_eV": -4.79, "lower_mark_eV": -7.1, "upper_mark_eV": -1.0}}, "states_at_the_fermi_level_per_eV_per_atom": 0.44, "mean_states_per_eV_per_atom_in_ranges_from_the_fermi_level": {"−1.5 to 0 eV": 0.71, "−0.3 to 0 eV": 0.55, "0 to 0.3 eV": 0.37, "0 to 1.5 eV": 0.34}, "shares_at_the_fermi_level_percent": {"Pt 5d": 61, "Sb 5p": 16, "Sb 5s": 2, "the rest": 21}, "states_at_the_fermi_level_per_eV_per_atom_of_its_element": {"Pt 5d": 0.38, "Sb 5s": 0.05, "Sb 5p": 0.35}}, "structure": {"cell": {"a": 3.952, "c": 22.655}, "sites": [["Mg", "2a", 0, 0, 0], ["Pt", "2b", 0, 0, 0.5], ["Pt", "4d", 0, 0.5, 0.25], ["Pt", "8g", 0, 0.5, 0.0874], ["Sb", "4e", 0, 0, 0.3323]], "relaxed_in": "r²SCAN", "starting_structure": "a calculated one from the Alexandria database"}, "ground_state": {"method": "r²SCAN", "program": "our DFT code", "energy_above_hull_meV_per_atom": 17, "magnetic_order": "none"}, "notes_on_the_results": {"notes": ["Within 1.5 eV of the Fermi level the density of states, per eV and atom and averaged over about 0.1 eV, is highest (1.37) at the lower end of that range. Within 1.5 eV of the Fermi level it is lowest (0.17) at +0.70 eV."]}, "run_times": {"this_property": ["Our DFT code, r²SCAN single point with density of states (10 atoms, 9×9×9 k-mesh, 17×17×17 k-mesh for the density of states): 34 s on 16 vCPUs (AMD EPYC)."]}}